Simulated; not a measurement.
{"property": "core-level binding energies and their shifts (XPS)", "surface": "bare amorphous InGaZnO₄", "species": "SiH3(NSi2H6) (trisilylamine), adsorbed whole. 1 of its Si is bonded to 1 O of the surface; its N is bonded to 1 Zn of the surface.", "structure_from": "r²SCAN+rVV10 in our DFT code relaxed it, after a search with a learned potential. It's the lowest structure found in which the adsorbate stays whole, but the search also met a lower product of a reaction. In that functional it lies at -1.90 eV from the clean slab and the free adsorbate.", "series": ["Core levels after adsorption of the monoaminosilanes on bare amorphous InGaZnO₄, changing the amino group"], "slab": "The slab was cut from a glass that the learned potential PET-MAD-S 1.6 quenched from the melt, and that r²SCAN+rVV10 relaxed to zero stress. Its lower part is held, and carries three split water molecules. That potential placed the water, and annealed the slab, and r²SCAN+rVV10 then chose among several forms. Here its cell has 51 O, 12 Zn, 12 In, 12 Ga, 15 H, 3 Si and N in all, on 1.16 nm², which makes 0.86 of the added species per nm². This is one patch of 1.2 nm² of one glass, whose sites differ from each other and from other patches'.", "definition": "A binding energy is the energy that takes one electron out of that atom's core shell, with the other electrons relaxed and the nuclei held, as in the main line of an X-ray photoelectron spectrum (XPS). It counts from the clean face's vacuum level, with the substrate's own lines held where they are on the clean face, as spectra are aligned in practice. A measured spectrum counts from the sample's Fermi level, and so lies several eV lower, so it's the distances between the lines here, the substrate's included, that compare with one. A shift is this line less the other, so that a positive one is a higher binding energy. Its initial-state part is the change in the depth of the shell's Kohn–Sham level without a hole, and its final-state part is the rest, which is negative where the hole is better screened. Satellites, multiplets and vibrations are left out.", "method": "Plane-wave PAW DFT in VASP 6.6.1, in r²SCAN, HSE06 and PBEsol, all on that one structure, with a cutoff of 450 eV, real-space projectors, Gaussian smearing of 0.05 eV, the Γ point, and the Coulomb kernel cut off across the vacuum. The PAW files are O, Zn, In_d, Ga_d, H, Si_GW and N_GW. Each energy is the difference of two self-consistent total energies, with and without the hole (ΔSCF). The hole is spherical and has no spin, and the rest of the core is frozen. The runs have no spin. The electron leaves the slab. Our own classical correction turns the thin slab, with a hole in every cell, into a thick solid with one hole. It treats the hole as a charge in a layered dielectric (after Komsa and Pasquarello, Phys. Rev. Lett. 110, 095505, 2013), whose permittivity is the slab's own answer to a field in r²SCAN. With a hole the bands' fillings are held, with few or no empty bands, so VASP's warnings of too few bands and of their order are expected. The energy is minimised until a step gains under 3 meV, or for at most 16 steps (twice, if those still gain over 30), in PBEsol from the ground state's orbitals, and then in each other functional from the last one's. That aims at the state which grows out of the ground state, though where the hole pulls an empty level down, electrons can drift into it. Charges are Bader's, from critic2, and count the hole's own. They're only a rough guide to a shift, since a hole makes its atom's basin swell, and the border between two atoms of one element moves easily. So a species' gain of Bader electrons overstates what the hole draws from the slab, most of all where its atom is bonded to the surface. A bond here is a distance within about 0.4 Å of the sum of two covalent radii.", "scale": "The calculation gives only differences, so each functional is made to match one measured line of each element, which no shift depends on: Si 2p3/2 at 107.1 eV in SiH4 gas (our estimate from the 107.3 eV that Ozaki et al., 2016 give for Si 2p, which we take for the doublet's centre); N 1s at 405.52 eV in NH3 gas (as given by Jana and Herbert, 2023); Zn 2p3/2 at 1021.8 eV from the Fermi level in zinc (as given by the X-Ray Data Booklet), with HSE06 made to match r²SCAN on ZnMe2 gas instead; O 1s at 539.9 eV in H2O gas (as given by Ozaki et al., 2016); Ga 2p3/2 at 1116.4 eV from the Fermi level in gallium (as given by the X-Ray Data Booklet), with HSE06 made to match r²SCAN on GaMe3 gas instead; In 3d5/2 at 443.9 eV from the Fermi level in indium (as given by the X-Ray Data Booklet), with HSE06 made to match r²SCAN on InMe3 gas instead. ", "known_errors": "Our lab check was on OH, water and small molecules on oxides, half of them on TiO₂. r²SCAN missed 14 measured shifts between two lines of one element in one sample by 0.30 eV on average, or 11% of their mean size (HSE06 by 0.31 eV and PBEsol by 0.29 eV), and by 1.1 at most, and had the right sign in 14 of the 14 of 0.2 eV or more. It missed 4 distances between lines of unlike elements by 0.34 eV on average, or 0.16% (HSE06 by 0.26 eV and PBEsol by 0.53 eV), and by 0.5 at most. That met our own marks. It had no case like this one, with such a species on this sort of substrate, so these values' errors may be larger. The scale of Zn, Ga and In is set in a metallic crystal, and carries over to other materials less well. On such scales r²SCAN's binding energies of gases were off from measurements by -0.1 to +0.1 eV for Sn, -1.2 to -0.3 eV for Ti, -1.1 to -0.3 eV for Cr, +0.3 to +0.4 eV for Fe and +0.2 to +0.9 eV for Co (at most 0.3%), and no other element was tested. A distance between such a line and another element's has that error too, and shifts between like compounds should be surer. On the molecules by which we chose the PAW files, r²SCAN's shifts differed on average from those of all-electron PySCF, whose whole core relaxes, by 0.18 eV for Si (7%; 6 molecules; 0.11 eV in the final-state part alone), 0.04 eV for N (1%; 8 molecules; 0.02 eV in the final-state part alone), 0.14 eV for Zn (6%; 3 molecules; 0.29 eV in the final-state part alone), 0.03 eV for O (2%; 8 molecules; 0.05 eV in the final-state part alone), 0.04 eV for Ga (2%; 4 molecules; 0.29 eV in the final-state part alone) and 0.04 eV for In (2%; 3 molecules; 0.08 eV in the final-state part alone). In tests on a few insulators and semiconductors, a line moved by 0.03 eV on average and 0.16 at most with the holes twice as far apart, at the same coverage (21 holes, in PBEsol); by 0.03 eV on average and 0.10 at most with a thicker slab (9 holes, in PBEsol); by 0.01 eV on average and 0.08 at most with a finer k-mesh (15 holes, in PBEsol); by 0.03 eV on average and 0.13 at most with a cutoff of 600 eV and exact projectors (9 holes, in r²SCAN). Between our thin slabs of one compound, the distance of the substrate's own lines from each other varies by up to about 0.4 eV (0.7 in SrTiO₃). No shift of a surface species from a free molecule was checked against measurements, and such a one also has the error of the face's vacuum level. The lines are for this coverage, and include the field of the species in the other cells. In three PBEsol tests outside metals, a quarter of the coverage moved a line by 0.14 to 0.37 eV, or 14 to 27% of the species' change to the vacuum level. A line also depends on its structure: bonds 0.02 Å shorter moved one molecule's Hf 4f by 0.22 eV.", "substrate": {"about": "Its own lines are of a hole on one atom near the clean slab's middle, which is only 5 Å under its outermost atoms, moved by their initial-state shifts to the mean of that element's atoms there.", "binding_energy_eV": {"In 3d5/2": {"r²SCAN": 450.38, "HSE06": 450.5, "PBEsol": 450.19}, "Ga 2p3/2": {"r²SCAN": 1123.01, "HSE06": 1123.15, "PBEsol": 1122.76}, "Zn 2p3/2": {"r²SCAN": 1027.16, "HSE06": 1027.3, "PBEsol": 1027.0}, "O 1s": {"r²SCAN": 536.04, "HSE06": 536.05, "PBEsol": 536.09}}, "standard_deviation_of_those_atoms'_levels_in_r²SCAN_eV": {"In": 0.25, "Ga": 0.2, "Zn": 0.23, "O": 0.27}, "electronic_permittivity_in_the_slab's_middle_in_r²SCAN": 4.2, "change_of_the_vacuum_level_from_the_clean_face's_in_r²SCAN_eV": -0.47}, "lines": [{"line": "Si 2p3/2", "atom": "Si1", "which_is": "Si in SiH3(NSi2H6), bonded to 3 H and N, and to O of the surface", "atoms_like_it_with_itself": 1, "bond_lengths_ang": {"H": [1.49, 1.5, 1.58], "N": [1.99], "surface O": [1.79]}, "height_over_the_clean_face's_outermost_heavy_atom_ang": 0.5, "binding_energy_eV": {"r²SCAN": 106.8, "HSE06": 106.92, "PBEsol": 106.61}, "shifts": [{"from": "free SiH3(NSi2H6)'s Si bonded to 3 H and N", "eV": {"r²SCAN": -0.36, "HSE06": -0.24, "PBEsol": -0.49}, "initial-state_part_in_r²SCAN_eV": 1.22, "final-state_part_in_r²SCAN_eV": -1.58}], "in_r²SCAN": {"bader_charge_without_and_with_the_hole_e": [2.82, 2.13], "species'_gain_of_bader_electrons_with_the_hole": 0.36, "correction_for_the_hole's_images_already_included_eV": 2.88}}, {"line": "N 1s", "atom": "N2", "which_is": "N in SiH3(NSi2H6), bonded to 3 Si, and to Zn of the surface", "atoms_like_it_with_itself": 1, "bond_lengths_ang": {"Si": [1.74, 1.78, 1.99], "surface Zn": [2.05]}, "height_over_the_clean_face's_outermost_heavy_atom_ang": 0.5, "binding_energy_eV": {"r²SCAN": 403.57, "HSE06": 403.66, "PBEsol": 403.66}, "shifts": [{"from": "free SiH3(NSi2H6)'s N bonded to 3 Si", "eV": {"r²SCAN": -0.3, "HSE06": -0.22, "PBEsol": -0.34}, "initial-state_part_in_r²SCAN_eV": 1.3, "final-state_part_in_r²SCAN_eV": -1.6}], "in_r²SCAN": {"bader_charge_without_and_with_the_hole_e": [-2.18, -1.69], "species'_gain_of_bader_electrons_with_the_hole": 0.27, "correction_for_the_hole's_images_already_included_eV": 2.91}}, {"line": "Si 2p3/2", "atom": "Si3", "which_is": "Si in SiH3(NSi2H6), bonded to 3 H and N", "atoms_like_it_with_itself": 1, "bond_lengths_ang": {"H": [1.48, 1.48, 1.48], "N": [1.78]}, "height_over_the_clean_face's_outermost_heavy_atom_ang": 1.1, "binding_energy_eV": {"r²SCAN": 106.61, "HSE06": 106.68, "PBEsol": 106.48}, "shifts": [{"from": "free SiH3(NSi2H6)'s Si bonded to 3 H and N", "eV": {"r²SCAN": -0.55, "HSE06": -0.47, "PBEsol": -0.62}, "initial-state_part_in_r²SCAN_eV": 0.61, "final-state_part_in_r²SCAN_eV": -1.16}], "in_r²SCAN": {"bader_charge_without_and_with_the_hole_e": [2.7, 1.98], "species'_gain_of_bader_electrons_with_the_hole": 0.18, "correction_for_the_hole's_images_already_included_eV": 2.99}}, {"line": "Si 2p3/2", "atom": "Si4", "which_is": "Si in SiH3(NSi2H6), bonded to 3 H and N", "atoms_like_it_with_itself": 1, "bond_lengths_ang": {"H": [1.48, 1.48, 1.51], "N": [1.74]}, "height_over_the_clean_face's_outermost_heavy_atom_ang": 1.2, "binding_energy_eV": {"r²SCAN": 106.98, "HSE06": 107.08, "PBEsol": 106.84}, "shifts": [{"from": "free SiH3(NSi2H6)'s Si bonded to 3 H and N", "eV": {"r²SCAN": -0.17, "HSE06": -0.07, "PBEsol": -0.27}, "initial-state_part_in_r²SCAN_eV": 1.15, "final-state_part_in_r²SCAN_eV": -1.32}], "in_r²SCAN": {"bader_charge_without_and_with_the_hole_e": [2.7, 1.99], "species'_gain_of_bader_electrons_with_the_hole": 0.22, "correction_for_the_hole's_images_already_included_eV": 2.97}}, {"line": "Zn 2p3/2", "atom": "Zn5", "which_is": "surface Zn bonded to 3 O, and to N of the species", "atoms_like_it_with_itself": 1, "bond_lengths_ang": {"O": [1.96, 1.97, 2.03], "species N": [2.05]}, "height_over_the_clean_face's_outermost_heavy_atom_ang": -1.5, "binding_energy_eV": {"r²SCAN": 1027.44, "HSE06": 1027.56, "PBEsol": 1027.28}, "shifts": [{"from": "the substrate's own line", "eV": {"r²SCAN": 0.28, "HSE06": 0.26, "PBEsol": 0.28}, "initial-state_part_in_r²SCAN_eV": 0.31, "final-state_part_in_r²SCAN_eV": -0.03}], "in_r²SCAN": {"bader_charge_without_and_with_the_hole_e": [1.26, 1.84], "correction_for_the_hole's_images_already_included_eV": 2.68}}, {"line": "O 1s", "atom": "O6", "which_is": "surface O bonded to Ga and In, and to Si of the species", "atoms_like_it_with_itself": 1, "bond_lengths_ang": {"Ga": [1.84], "In": [2.1], "species Si": [1.79]}, "height_over_the_clean_face's_outermost_heavy_atom_ang": -0.1, "binding_energy_eV": {"r²SCAN": 536.91, "HSE06": 536.93, "PBEsol": 536.94}, "shifts": [{"from": "the substrate's own line", "eV": {"r²SCAN": 0.87, "HSE06": 0.88, "PBEsol": 0.85}, "initial-state_part_in_r²SCAN_eV": 0.49, "final-state_part_in_r²SCAN_eV": 0.38}], "in_r²SCAN": {"bader_charge_without_and_with_the_hole_e": [-1.38, -0.85], "correction_for_the_hole's_images_already_included_eV": 2.76}}], "agreement_of_the_functionals": {"shifts_whose_sign_they_agree_on": 5, "shifts_whose_sign_they_disagree_on": 0, "other_shifts_within_0.1_eV_of_zero_in_one_or_more": 1, "their_mean_span": "0.13 eV, or 31% of the shifts' mean size"}, "clean_face's_top_atoms'_binding_energies_in_r²SCAN_eV": ["Zn bonded to 3 O, 3.0 Å deep: 1027.48", "Zn bonded to 3 O, 1.9 Å deep: 1028.13", "O bonded to Ga and In, 0.0 Å deep: 535.19", "O bonded to 2 Ga and Zn, 3.1 Å deep: 536.43", "O bonded to Zn and 2 Ga, 0.9 Å deep: 537.14", "O bonded to Ga, Zn and In, 2.0 Å deep: 536.06", "O bonded to Ga, Zn and In, 2.1 Å deep: 536.50", "O bonded to 3 Ga, 2.8 Å deep: 535.98", "O bonded to 3 Ga, 1.5 Å deep: 537.15", "O bonded to 2 Ga, 0.4 Å deep: 535.70"], "structure": {"about": "In Å, with z along the outward normal. The atoms with lines are numbered, and the rest of the species and the slab's nearest atoms follow.", "cell_ang": [[10.829, 0.0, 0.0], [0.318, 10.751, 0.0], [0.0, 0.0, 24.0]], "atoms": ["Si1 0.00 0.00 0.00", "N2 -0.96 -1.74 0.01", "Si3 -2.60 -1.47 0.64", "Si4 -0.05 -3.01 0.78", "Zn5 -1.16 -2.09 -2.00", "O6 0.90 1.43 -0.59", "H 0.90 -3.62 -0.23", "H -0.93 -4.10 1.24", "H 0.82 -2.51 1.87", "H -3.28 -2.78 0.75", "H -2.51 -0.84 1.98", "H -3.35 -0.59 -0.29", "H 1.22 -0.84 -0.55", "H -1.32 0.71 -0.09", "H 0.35 0.02 1.44", "Ga 0.46 2.75 -1.80", "O -2.98 -2.36 -2.65", "O -0.73 -0.21 -2.40", "Zn 1.39 5.87 -1.81", "O 0.09 -3.41 -2.91", "In 2.49 0.60 -1.68", "O 2.03 -0.83 -3.07", "O 1.78 2.33 -3.00", "O 3.12 6.45 -2.13", "O -3.07 -5.08 -0.83", "Ga -2.00 1.10 -2.78", "O -1.41 2.71 -2.07", "O -3.74 0.60 -2.84", "O 0.23 4.52 -1.32", "Zn 2.09 -2.69 -2.88", "Ga -3.46 -4.09 -2.32", "Ga -0.44 -3.81 -4.67", "In 0.34 -0.27 -4.28", "O -0.33 -2.03 -5.28", "O -2.18 -5.20 -3.29", "O 4.39 1.05 -1.37"]}, "run_times": ["the ground state of a slab in VASP, in PBEsol and then r²SCAN and then HSE06, with its answer to a field (106 atoms): 2,035 s on 16 vCPUs (AMD EPYC).", "a core hole of a slab in VASP, in PBEsol and then r²SCAN and then HSE06, 6 runs (106 atoms): 755 to 1,462 s each on 16 vCPUs (AMD EPYC, Intel Xeon)."]}